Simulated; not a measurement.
{"formula": "Sr6CuRu2O12", "space_group": "C2/m", "property": "magnetic ground state among collinear orders", "method": {"name": "r²SCAN+U (U = 3 eV on Cu)", "program": "dft", "known_error": "It can choose the wrong order, or give one to a crystal that really has none, and on three antiferromagnets of divalent Cu in our tests, r²SCAN with a U made the strongest coupling 1.3 to 1.9 times the measured one. Its competing phases and elements may have used one too. Put on one zero, their energies agreed within 0.13 meV per atom in nine of ten, but about one magnetic run in fifty ended in another state."}, "notes": ["The moments are spins alone, and a site's is that within a sphere whose radius is about 0.4 of its atom's shortest bond. That holds only a third to three quarters of a 4d or 5d ion's spin.", "A label such as O2 counts that element's sites, in the structure's order.", "Where Cu is beyond divalent, the gap and the moments can be false: r²SCAN with a U gave both to LaCuO₃, whose films are paramagnetic metals (Wang et al., arXiv:2504.07369, 2025)."], "caution": "Some of these results are doubtful; see the notes after them.", "structure": {"cell": {"a": 16.726, "b": 5.575, "c": 6.817, "beta": 114.09}, "sites": [["Sr", "4i", 0.1128, 0, 0.7086], ["Sr", "4i", 0.2079, 0, 0.2879], ["Sr", "4i", 0.4522, 0, 0.7169], ["Cu", "2a", 0, 0, 0], ["Ru", "4i", 0.3329, 0, 0.0014], ["O", "4e", 0.25, 0.25, 0], ["O", "4i", 0.0536, 0, 0.3209], ["O", "4i", 0.2788, 0, 0.6808], ["O", "4i", 0.385, 0, 0.3206], ["O", "8j", 0.0879, 0.2615, -0.0006]], "relaxed_in": "r²SCAN+U (U = 3 eV on Cu)", "starting_structure": "a guess, made by putting other elements into another crystal's structure, and relaxing or resizing it with learned potentials"}, "values": {"magnetic_order": "antiferromagnetic", "kind_of_order_is_decided_in_this_method": true, "net_moment_μB_per_formula_unit": 0.0, "site_moments_μB": {"Cu": [0.69, -0.69], "Ru": [1.44, -1.44], "O2": [0.11, -0.11], "O3": [0.09, -0.09], "O4": [0.09, -0.09], "O5": [0.18, -0.18]}, "list_of_orders": [{"order": "the ground state's order (spins opposed in none of the Cu–Ru pairs at 3.95 Å, all of the Ru–Ru pairs at 3.97 Å, all at 6.78 Å and none at 6.82 Å)", "energy_meV_per_magnetic_atom": -52}, {"order": "spins opposed in none of the Cu–Ru pairs at 3.95 Å, all of the Ru–Ru pairs at 3.97 Å, none at 6.78 Å and all at 6.82 Å", "energy_meV_per_magnetic_atom": -51}, {"order": "spins opposed in half of the Cu–Ru pairs at 3.95 Å, all of the Ru–Ru pairs at 3.97 Å, all at 6.78 Å and all at 6.82 Å", "energy_meV_per_magnetic_atom": -44}, {"order": "spins opposed in all of the Cu–Ru pairs at 3.95 Å, all of the Ru–Ru pairs at 3.97 Å, none at 6.78 Å and all at 6.82 Å", "energy_meV_per_magnetic_atom": -31}, {"order": "parallel spins", "energy_meV_per_magnetic_atom": 0}, {"order": "Cu opposed to Ru (spins opposed in all of the Cu–Ru pairs at 3.95 Å, none of the Ru–Ru pairs at 3.97 Å, none at 6.78 Å and none at 6.82 Å)", "energy_meV_per_magnetic_atom": 24}]}, "ground_state": {"method": "r²SCAN+U", "program": "dft", "energy_above_hull_meV_per_atom": 0}, "notes_on_the_results": {"notes": ["By their coarse meshes of k-points, the list's energies can be several meV off.", "Spins are opposed in all of the Ru–Ru pairs at 3.93 Å and in none of the Cu–Ru pairs at 3.95 Å. The pairs that O bridges at over 140° are Ru–O–Ru at 3.93 Å (180°), all opposed; and Cu–O–Ru at 3.95 Å (180°), all parallel.", "This is the lowest state found from 14 collinear starts. The list's distances and energies, per Cu or Ru atom, are from rougher runs with fewer k-points, on the structure relaxed from parallel spins. With the two compared states relaxed and with the full k-points, this state lies 59 meV per Cu or Ru atom below parallel spins. The list leaves out further states, from −30 up.", "The electrons with a U may settle in several states, and this is the lowest that a search found in this cell.", "The crystal has moments on Ru, which has no U, and in our tests on such compounds the gap in r²SCAN+U was typically a third of HSE06's.", "The ground state leaves out spin–orbit coupling, which is strong on Ru, and can change or remove the moments, and with them the order and any gap."]}}